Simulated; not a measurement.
{"formula": "Sr5Ag2Zn", "space_group": "I4/mcm", "property": "relaxed structure and formation energy", "method": {"name": "r²SCAN", "program": "dft", "known_error": "On alloys and other crystals with few anions or none in our tests, it missed measured formation enthalpies by 0.05 eV per atom and volumes by 1.5% on average. Its competing phases and elements may have used any of our builds. Put on one zero, their energies agreed within 0.13 meV per atom in nine of ten, but about one magnetic run in fifty ended in another state."}, "notes": ["A learned potential took the relaxation's first steps, and DFT finished it. No distortion of lower symmetry was looked for, except any that an order of spins or orbitals brings, so the crystal may be unstable against one.", "The hull is built from a list of measured and predicted phases of these elements, in the same method. Most of those were relaxed by a learned potential and then loosely by DFT, which in a few left the potential's cell as it was.", "In our tests the cohesive energies of 22 transition metals missed by 0.4 eV per atom on average, and a compound carries its elements' errors in proportion.", "The states at the Fermi level are averaged over about 0.1 eV.", "A label such as Sr1 counts that element's sites, in the structure's order.", "The formation energy is relative to fcc Sr (ferromagnetic in r²SCAN, unlike the real metal; the moments lower that metal by about 8 meV per Sr atom), fcc Ag and hcp Zn.", "Our list of phases has no other structure of this formula, so none was compared."], "caution": "Some of these results are doubtful; see the notes after them.", "structure": {"cell": {"a": 8.498, "c": 15.936}, "sites": [["Sr", "4c", 0, 0, 0], ["Sr", "16l", 0.1706, 0.6706, 0.1437], ["Ag", "8h", 0.3807, 0.8807, 0], ["Zn", "4a", 0, 0, 0.25]], "relaxed_in": "r²SCAN", "before_relaxation": {"source": "a calculated one from the Alexandria database", "space_group": "I4/mcm", "cell": {"a": 8.516, "c": 16.045}, "sites": [["Sr", "4c", 0, 0, 0], ["Sr", "16l", 0.1693, 0.6693, 0.144], ["Ag", "8h", 0.3786, 0.8786, 0], ["Zn", "4a", 0, 0, 0.25]]}}, "values": {"formation_energy_eV_per_atom": -0.194, "energy_above_hull_meV_per_atom": 3, "cohesive_energy_eV_per_atom": 2.22, "band_gap_eV": 0.0, "states_at_fermi_level_per_eV_per_atom": 0.57, "unenhanced_sommerfeld_coefficient_mJ_per_K2_per_mol_of_atoms": 1.36, "density_g_per_cm3": 4.15, "volume_Å3_per_atom": 35.96, "magnetic_order": "ferrimagnetic", "kind_of_order_is_decided_in_this_method": false, "net_moment_μB_per_formula_unit": 0.04, "dimensions_of_bonding": 3, "is_polar": false, "nearest_neighbours_Å": {"Ag–Ag": 2.87, "Sr–Ag": 3.39, "Sr–Zn": 3.58}, "neighbours": {"Sr1": "4 Ag at 3.39 Å, 8 Sr at 3.90 Å and 2 Zn at 3.98 Å", "Sr2": "3 Ag (2 at 3.39 and 1 at 3.41 Å), 2 Zn at 3.58 Å and 4 Sr (1 at 3.89, 2 at 3.90 and 1 at 4.10 Å)", "Ag": "1 Ag at 2.87 Å and 8 Sr (6 at 3.39 and 2 at 3.41 Å)", "Zn": "10 Sr (8 at 3.58 and 2 at 3.98 Å)"}, "lowest_mixture_of_other_formulas": [{"formula": "Sr5Ag2", "space_group": "C2/c", "share_of_atoms": 0.438, "formation_energy_eV_per_atom": -0.168, "structure_is_from": "Alexandria"}, {"formula": "Sr3Ag2", "space_group": "R-3", "share_of_atoms": 0.312, "formation_energy_eV_per_atom": -0.236, "structure_is_from": "the Materials Project"}, {"formula": "SrZn", "space_group": "Pnma", "share_of_atoms": 0.25, "formation_energy_eV_per_atom": -0.201, "structure_is_from": "the Materials Project"}], "energy_above_that_mixture_meV_per_atom": 3}, "notes_on_the_results": {"notes": ["The relaxed crystal is itself among the listed phases, one from Alexandria.", "The magnetic order is undecided, since a rougher run with opposed spins, which are slight within the atomic spheres, ended near or below parallel spins and wasn't followed up. DFT often gives a metal weak moments that the real one lacks, so this one's may not be real."]}, "run_times": {"relaxation_and_ground_state": ["The learned potential PET-MAD, first guess at the structure, which DFT may not use (16 atoms): 15 s on 4 vCPUs (AMD EPYC).", "r²SCAN single point, 2 runs (16 atoms): 16 s (75 k-points, light settings) and 34 s (16 k-points, spin-polarised) on 4 vCPUs (AMD EPYC).", "r²SCAN single point, 12 runs (spin-polarised, light settings): from 8 s (16 atoms, 72 k-points) to 4.6 min (32 atoms, 64 k-points) on 16 vCPUs (AMD EPYC), summing to 11 min.", "r²SCAN relaxation, 3 runs (16 atoms): from 18 s (144 k-points, 3 steps) to 47 s (144 k-points, spin-polarised, 2 steps) on 16 vCPUs (AMD EPYC), summing to 1.8 min.", "r²SCAN single point with band energies (16 atoms, 144 k-points, bands at 61 k-points, spin-polarised): 63 s on 16 vCPUs (AMD EPYC).", "Together these used 3.8 vCPU-hours."]}}